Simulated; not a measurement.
{"formula": "CuZn2InSe4", "space_group": "I-42m", "property": "surface energy and band edges", "of": {"face": "(1 1 0)", "terminations": ["Se, with 2 Zn at 0.12 Å beneath it as cut", "CuInSe2, with Se at 1.91 Å beneath it as cut"]}, "method": {"name": "r²SCAN on a slab, with HSE06 for the band edges that are marked so", "program": "dft", "known_error": "In our tests on ten faces, ionisation energies were on average 0.4 eV off in HSE06 and 0.8 in r²SCAN, and up to 1.1 and 1.7 too low (MgO), and seven faces' affinities 0.3 and 0.4 eV off on average, and up to 0.9 and 1.2; the surface energy is untested."}, "notes": ["The cut breaks 4.3 Zn–Se (2.47 Å), 2.1 Cu–Se (2.41 Å) and 2.1 In–Se (2.60 Å) bonds per nm², for the two new faces together.", "The slab's two sides differ, so its energy and stress are their means, and any pair of numbers is in the order of the terminations.", "The slab is bare and stoichiometric. A learned potential (PET-OMat) chose its cut and starting positions, from which r²SCAN relaxed it, with its middle held. A reconstruction may have been missed.", "The remaining notes are on the crystal's structure and ground state.", "r²SCAN puts Cu's and Ag's filled d levels too high, so such a compound's gap is typically 0.6 to 1.1 eV too narrow, and can close."], "values": {"mean_surface_energy_J_per_m2": 0.42, "ionisation_energy_eV": [5.36, 5.19], "electron_affinity_eV": [4.65, 4.48], "ionisation_energy_hse06_eV": [5.91, 5.71], "electron_affinity_hse06_eV": [4.48, 4.27], "mean_tensile_surface_stress_averaged_over_directions_N_per_m": 0.2, "outer_atoms_move_out_from_slab_middle_A": [{"Se": 0.01}, {"In": -0.51, "Se": 0.13, "Cu": -0.57}]}, "structure": {"cell": {"a": 5.735, "c": 11.497}, "sites": [["Cu", "2a", 0, 0, 0], ["Zn", "4d", 0, 0.5, 0.25], ["In", "2b", 0, 0, 0.5], ["Se", "8i", 0.2356, 0.2356, 0.1284]], "relaxed_in": "r²SCAN", "starting_structure": "a calculated one from the Materials Project", "slab": {"atoms": 40, "thickness_A": 20.3, "surface_cell": {"a": 7.03, "b": 7.03, "gamma": 109.6}}}, "ground_state": {"method": "r²SCAN", "program": "dft", "energy_above_hull_meV_per_atom": 5, "magnetic_order": "none"}, "run_times": {"this_property": ["The learned potential PET-OMat, first guess at the structure, which DFT may not use (8 atoms): 7 s on 4 vCPUs (Intel Xeon).", "The learned potential PET-OMat, screening and relaxations of candidate slabs, 3 runs (at most 128 atoms): from 95 s (1 face) to 9.1 min (13 faces) on 16 vCPUs (AMD EPYC), summing to 12 min.", "r²SCAN single point, 6 runs (cell with vacuum): from 29 s (40 atoms, 16 k-points) to 92 s (64 atoms, 15 k-points) on 16 vCPUs, summing to 6.0 min.", "r²SCAN single point, 7 runs: from 21 s (8 atoms, 144 k-points) to 69 s (16 atoms, 105 k-points) on 4 vCPUs (AMD EPYC), summing to 5.1 min.", "r²SCAN relaxation in a fixed cell, 6 runs (cell with vacuum): from 27 s (24 atoms, 16 k-points, 4 steps) to 2.6 min (64 atoms, 8 k-points, 4 steps) on 16 vCPUs, summing to 6.3 min.", "r²SCAN single point with band energies, 3 runs (cell with vacuum): from 61 s (40 atoms, 16 k-points, bands at 13 k-points) to 2.8 min (64 atoms, 15 k-points, bands at 18 k-points) on 16 vCPUs, summing to 4.9 min.", "r²SCAN single point with band energies, 2 runs (8 atoms, bands at 1 k-point): 11 s (75 k-points) and 12 s (5×5×5 k-mesh) on 4 vCPUs (AMD EPYC).", "HSE06 single point (8 atoms, 75 k-points): 20 s on 16 vCPUs (AMD EPYC).", "HSE06 single point, 2 runs (24 atoms, 9 k-points, cell with vacuum): 6.8 to 12 min each on 16 vCPUs.", "HSE06 single point (48 atoms, 6 k-points, cell with vacuum): 52 min on 32 vCPUs (AMD EPYC).", "Together these used 41 vCPU-hours.", "These runs were for 3 cuts of its faces together."]}}